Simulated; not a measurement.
{"material": "TiGe₂ on AlAs(001)", "family": "semiconductors under one contact", "design": {"semiconductor": "AlAs", "face": "(001)", "contact": "TiGe2"}, "name": "TiGe₂ on AlAs(001)", "semiconductor": "AlAs", "semiconductor_face": "(001)", "contact": "TiGe2", "contact_structure": "C54", "contact_space_group": "Fddd", "spin": "none, so any magnetic order is left out", "terminating_element": null, "segregated_element": null, "method": "Periodic cells of alternating semiconductor and contact, each with two interfaces and its own orientation of the contact, which takes the strain. The learned potential PET-MAD chose each cell's endings and arrangement. Our DFT code then relaxed all but the semiconductor's middle in r²SCAN (PAW, 480 eV). A barrier joins r²SCAN's Fermi level to the bulk's HSE06 band edges through the electrostatic potential in that middle, with spin–orbit coupling in the valence edge. It and the interface energy are means of the cell's two interfaces. The interface energy is against the bulk semiconductor and the strained contact, whose strain energy is the learned potential's, at the chemical potentials given, which are in the middle of any range that is left free, and against the pure element for any added atoms. That with no reservoir has each cell at the potentials that favour it least, of those that the two crystals allow. A relaxation has settled once its forces are under 0.12 eV/Å and the next step promises under 0.03 eV, or once they are under 0.35 eV/Å and two steps have gained under 0.03 eV.", "check_against_measurements": {"summary": "The calculated electron barriers were compared with 84 published values, for cleanly laid metals and a few silicides on 16 semiconductors, and their difference between two semiconductors under one contact was 0.42 eV off (root mean square), or 0.38 eV without two partly finished cases. Diamond, SiC, GaN and ZnO were then set aside, as their barriers had been 0.6 to 1.2 eV off in separate checks of changing the contact, and on the other eleven it was 0.30 eV off, against 0.58 eV for predicting none, with barriers that were 0.16 eV too low on average, and nearly 0.4 eV on ZnS, ZnTe and CdTe. The difference between two contacts on one III–V crystal was worse than predicting none, and so was that between two nitrides or other such compounds on Si or Ge. On Ge, counting a later comparison, six of the seven contacts that were calculated under 0.35 eV measure 0.49 to 0.60. The ordered alloys, InAs, GaSb, AlSb, AlP, BP, BAs, BeTe, CdSe, the polar faces of CdS, compound contacts on any of these but Si and Ge, hole barriers, interface energies and the effect of changing the face are unchecked.", "properties": {"electron barrier": {"bar": "missed, with an error in a change of 0.42 eV, against a bar of 0.40 and 1.50 for predicting no change, once two partly finished cases are counted", "least_change_taken_as_resolved": "0.45 eV"}}, "failed": {"a barrier's change between two contacts on one III–V crystal": "an error in a change of 0.22 eV, against a bar of 0.40 and 0.17 for predicting no change", "a barrier's change between two nitrides or other such compounds on Si or Ge": "an error in a change of 0.36 eV, against a bar of 0.40 and 0.26 for predicting no change"}}, "notes": ["with one cell, the barrier is that of the arrangement found, and another search could give a different one", "arsenic's chemical potential is against its layers as r²SCAN relaxed them, which lie much further apart than in grey arsenic", "every interface is clean and at 0 K; the search lets the outer 3 to 4 Å of each crystal mix, which for a reactive metal can take up most or all of the contact, as that may be only 11 Å thick", "the search is short and can miss the lowest arrangement, and the barriers have no image lowering or band bending", "the k-mesh is shifted to leave out the zone's centre, so states at a band's very edge aren't sampled; a negative barrier means that the Fermi level lies in the band, and its size is rough", "VASP supplied the band edges' small steps from the k-mesh to the true extrema, and the spin–orbit shift"], "caution": "Some of these results are doubtful; see the notes after them.", "electron_barrier_eV": 0.86, "hole_barrier_eV": 1.13, "hse06_band_gap_eV": 1.99, "interface_energy_J_per_m2": 1.03, "interface_energy_with_no_reservoir_J_per_m2": 1.66, "values_are": "means over the cells", "cells_without_a_result": 0, "barrier_standard_error_eV": 0.15, "barrier_standard_error_is": "from the difference between a cell's two interfaces", "chemical_potentials_against_the_elements_eV": {"Al": -0.63, "As": -0.63, "Ti": -0.6, "Ge": -0.3}, "cells": [{"contact_face": "(111)", "contact_strains_percent": [1.2, -2.0], "area_angstrom2": 96.7, "formula": "Al48As54Ge53Ti33", "electron_barrier_eV": 0.86, "hole_barrier_eV": 1.13, "interface_energy_J_per_m2": 1.03, "rough_electron_barriers_at_the_semiconductors_upper_and_lower_faces_from_the_field_in_its_middle_eV": [1.01, 0.71], "k_mesh": [4, 2, 1], "largest_force_eV_per_angstrom": 0.1, "relaxation_settled": true, "thickest_mixed_layer_angstrom": 0.0, "contact_atoms": 86, "contact_atoms_over_3.6_angstrom_from_the_semiconductors": 58, "structure_from_the_learned_potential": {"lattice_angstrom": [[8.028, 0.0, 0.0], [0.0, 12.041, 0.0], [3.861, -3.124, 38.733]], "species": ["Ge", "Ge", "Ge", "Ge", "Ge", "Ge", "Ge", "Ge", "Ge", "Ge", "Ti", "Ge", "Ge", "Ti", "Ti", "Ti", "Ti", "Ti", "Ti", "Ti", "Ge", "Ge", "Ti", "As", "As", "As", "As", "As", "As", "Al", "Al", "Al", "Al", "Al", "Al", "As", "As", "As", "As", "As", "As", "Al", "Al", "Al", "Al", "Al", "Al", "As", "As", "As", "As", "As", "As", "Al", "Al", "Al", "Al", "Al", "Al", "As", "As", "As", "As", "As", "As", "Al", "Al", "Al", "Al", "Al", "Al", "As", "As", "As", "As", "As", "As", "Al", "Al", "Al", "Al", "Al", "Al", "As", "As", "As", "As", "As", "As", "Al", "Al", "Al", "Al", "Al", "Al", "As", "As", "As", "As", "As", "As", "Al", "Al", "Al", "Al", "Al", "Al", "As", "As", "As", "As", "As", "As", "Al", "Al", "Al", "Al", "Al", "Al", "As", "As", "As", "As", "As", "As", "Ge", "Ge", "Ge", "Ti", "Ti", "Ti", "Ti", "Ti", "Ti", "Ti", "Ti", "Ge", "Ge", "Ge", "Ge", "Ge", "Ge", "Ge", "Ge", "Ge", "Ge", "Ge", "Ge", "Ge", "Ge", "Ge", "Ge", "Ti", "Ti", "Ti", "Ti", "Ti", "Ti", "Ti", "Ti", "Ge", "Ge", "Ge", "Ge", "Ge", "Ge", "Ge", "Ge", "Ge", "Ge", "Ge", "Ge", "Ge", "Ge", "Ge", "Ge", "Ti", "Ti", "Ti", "Ti", "Ti", "Ti", "Ti", "Ti", "Ge", "Ge", "Ge", "Ge"], "cartesian_positions_angstrom": [[7.846, 10.82, -15.655], [3.709, 7.781, -15.617], [7.802, 4.757, -15.514], [3.741, 1.825, -15.464], [6.182, 8.764, -15.38], [2.283, 11.699, -15.23], [6.172, 2.64, -15.032], [2.172, 5.538, -15.022], [5.467, 11.902, -14.255], [5.496, 5.73, -14.23], [7.88, 0.838, -14.03], [1.512, 2.849, -14.002], [1.42, 8.849, -14.014], [7.786, 6.88, -13.996], [3.895, 9.786, -13.942], [3.916, 3.815, -13.711], [7.044, 9.822, -13.206], [3.025, 6.933, -13.137], [7.168, 3.805, -13.006], [3.122, 0.638, -13.015], [5.426, 7.864, -12.872], [1.185, 11.095, -12.684], [6.018, 0.012, -11.756], [0.146, 5.799, -11.647], [4.234, 2.257, -11.492], [7.962, 1.852, -11.479], [3.883, 10.472, -11.424], [4.12, 5.561, -11.388], [7.884, 9.959, -10.9], [2.06, 1.951, -10.097], [6.204, 5.972, -10.109], [2.035, 5.892, -10.051], [6.075, 2.151, -9.871], [2.037, 10.089, -9.802], [5.744, 10.064, -9.732], [2.02, 3.933, -8.587], [2.036, 7.937, -8.603], [5.973, 7.938, -8.578], [1.993, 0.074, -8.482], [5.934, 0.105, -8.471], [6.107, 4.114, -8.478], [0.012, 8.019, -7.164], [4.024, 4.015, -7.14], [3.987, 7.961, -7.104], [8.006, 0.024, -7.091], [0.072, 4.009, -7.076], [3.949, 0.04, -7.028], [4.015, 2.046, -5.665], [4.008, 5.988, -5.68], [4.013, 10.008, -5.706], [8.026, 2.01, -5.668], [8.038, 6.038, -5.7], [8.025, 10.024, -5.722], [6.021, 10.034, -4.257], [6.021, 2.007, -4.257], [6.021, 6.021, -4.257], [2.007, 10.034, -4.257], [2.007, 2.007, -4.257], [2.007, 6.021, -4.257], [6.021, 0.0, -2.838], [6.021, 4.014, -2.838], [6.021, 8.028, -2.838], [2.007, 12.041, -2.838], [2.007, 4.014, -2.838], [2.007, 8.028, -2.838], [0.0, 8.028, -1.419], [0.0, 0.0, -1.419], [0.0, 4.014, -1.419], [4.014, 8.028, -1.419], [4.014, 0.0, -1.419], [4.014, 4.014, -1.419], [0.0, 10.034, 0.0], [0.0, 2.007, 0.0], [0.0, 6.021, 0.0], [4.014, 10.034, 0.0], [4.014, 2.007, 0.0], [4.014, 6.021, 0.0], [2.007, 6.021, 1.419], [2.007, 10.034, 1.419], [2.007, 2.007, 1.419], [6.021, 6.021, 1.419], [6.021, 10.034, 1.419], [6.021, 2.007, 1.419], [2.007, 8.028, 2.838], [2.007, 0.0, 2.838], [2.007, 4.014, 2.838], [6.021, 8.028, 2.838], [6.021, 0.0, 2.838], [6.021, 4.014, 2.838], [4.014, 4.014, 4.257], [4.014, 8.028, 4.257], [4.014, 0.0, 4.257], [8.028, 4.014, 4.257], [8.028, 8.028, 4.257], [8.028, 0.0, 4.257], [4.018, 6.013, 5.663], [4.001, 10.068, 5.683], [4.029, 1.993, 5.685], [8.041, 5.989, 5.678], [8.015, 10.051, 5.698], [8.02, 2.009, 5.702], [6.022, 5.938, 7.069], [2.025, 5.986, 7.09], [2.021, 1.979, 7.095], [2.004, 10.099, 7.111], [5.994, 10.098, 7.111], [6.013, 2.019, 7.145], [5.99, 7.999, 8.367], [2.022, 8.041, 8.427], [2.115, 3.955, 8.523], [1.928, 0.046, 8.615], [5.952, 3.997, 8.609], [5.99, 0.045, 8.638], [7.975, 8.212, 9.719], [0.064, 4.054, 9.807], [4.035, 7.804, 9.812], [3.939, 0.069, 10.035], [7.963, 0.168, 10.141], [3.968, 3.877, 10.193], [0.408, 6.2, 10.905], [4.269, 9.873, 11.009], [0.018, 9.995, 11.47], [3.876, 5.974, 11.543], [7.806, 2.41, 11.593], [3.728, 1.804, 11.801], [7.098, 5.485, 12.763], [3.03, 8.635, 12.77], [6.992, 11.76, 12.92], [1.387, 0.765, 13.051], [5.527, 3.476, 13.066], [1.624, 6.455, 13.104], [5.562, 9.637, 13.129], [4.68, 6.635, 13.951], [0.666, 9.673, 13.982], [0.606, 3.623, 14.034], [4.698, 0.628, 14.043], [7.096, 7.65, 14.055], [3.017, 10.778, 14.079], [3.11, 4.488, 14.15], [7.019, 1.71, 14.456], [2.282, 1.812, 15.148], [6.262, 4.686, 15.298], [2.275, 7.681, 15.312], [6.346, 10.676, 15.355], [0.788, 11.668, 15.633], [4.669, 2.64, 15.644], [4.729, 8.616, 15.657], [0.729, 5.585, 15.681], [7.887, 8.595, 16.547], [3.842, 5.584, 16.527], [7.892, 2.592, 16.699], [3.864, 11.614, 16.561], [6.223, 6.661, 16.946], [2.214, 3.634, 16.986], [6.21, 0.642, 16.978], [2.221, 9.67, 16.962], [1.42, 0.636, 17.925], [5.435, 9.668, 17.921], [1.421, 6.657, 17.931], [5.423, 3.638, 17.929], [7.818, 10.689, 18.237], [3.802, 7.668, 18.231], [7.776, 4.702, 18.24], [3.79, 1.648, 18.223], [6.979, 7.711, 19.211], [2.975, 4.672, 19.212], [6.972, 1.657, 19.233], [2.975, 10.716, 19.219], [1.397, 8.647, 19.581], [5.395, 5.629, 19.572], [1.401, 2.592, 19.597], [5.413, 11.629, 19.595], [0.574, 5.618, 20.55], [4.587, 2.615, 20.606], [0.588, 11.636, 20.62], [4.587, 8.684, 20.561], [6.95, 3.652, 20.849], [2.949, 0.631, 20.918], [6.965, 9.683, 20.907], [2.941, 6.675, 20.83], [2.167, 9.691, 21.859], [6.159, 6.661, 21.81], [2.172, 3.608, 21.831], [6.178, 0.637, 21.832], [0.515, 7.718, 22.171], [4.516, 4.716, 22.213], [0.459, 1.712, 22.192], [4.536, 10.762, 22.287]]}, "structure_relaxed_in_r2scan": {"lattice_angstrom": [[8.028, 0.0, 0.0], [0.0, 12.041, 0.0], [3.95, -3.069, 38.728]], "species": ["Ge", "Ge", "Ge", "Ge", "Ge", "Ge", "Ge", "Ge", "Ge", "Ge", "Ti", "Ge", "Ge", "Ti", "Ti", "Ti", "Ti", "Ti", "Ti", "Ti", "Ge", "Ge", "Ti", "As", "As", "As", "As", "As", "As", "Al", "Al", "Al", "Al", "Al", "Al", "As", "As", "As", "As", "As", "As", "Al", "Al", "Al", "Al", "Al", "Al", "As", "As", "As", "As", "As", "As", "Al", "Al", "Al", "Al", "Al", "Al", "As", "As", "As", "As", "As", "As", "Al", "Al", "Al", "Al", "Al", "Al", "As", "As", "As", "As", "As", "As", "Al", "Al", "Al", "Al", "Al", "Al", "As", "As", "As", "As", "As", "As", "Al", "Al", "Al", "Al", "Al", "Al", "As", "As", "As", "As", "As", "As", "Al", "Al", "Al", "Al", "Al", "Al", "As", "As", "As", "As", "As", "As", "Al", "Al", "Al", "Al", "Al", "Al", "As", "As", "As", "As", "As", "As", "Ge", "Ge", "Ge", "Ti", "Ti", "Ti", "Ti", "Ti", "Ti", "Ti", "Ti", "Ge", "Ge", "Ge", "Ge", "Ge", "Ge", "Ge", "Ge", "Ge", "Ge", "Ge", "Ge", "Ge", "Ge", "Ge", "Ge", "Ti", "Ti", "Ti", "Ti", "Ti", "Ti", "Ti", "Ti", "Ge", "Ge", "Ge", "Ge", "Ge", "Ge", "Ge", "Ge", "Ge", "Ge", "Ge", "Ge", "Ge", "Ge", "Ge", "Ge", "Ti", "Ti", "Ti", "Ti", "Ti", "Ti", "Ti", "Ti", "Ge", "Ge", "Ge", "Ge"], "cartesian_positions_angstrom": [[7.848, 10.797, -15.658], [3.762, 7.754, -15.628], [7.818, 4.747, -15.553], [3.8, 1.798, -15.486], [6.194, 8.766, -15.387], [2.259, 11.723, -15.26], [6.212, 2.672, -15.071], [2.163, 5.546, -15.046], [5.477, 11.902, -14.235], [5.481, 5.75, -14.235], [7.868, 0.828, -14.045], [1.513, 2.848, -14.09], [1.427, 8.858, -14.014], [7.791, 6.88, -14.023], [3.894, 9.804, -13.974], [3.881, 3.82, -13.698], [7.059, 9.783, -13.22], [3.045, 6.939, -13.178], [7.294, 3.83, -13.051], [3.166, 0.596, -13.029], [5.416, 7.888, -12.857], [1.135, 11.158, -12.642], [6.01, -0.059, -11.738], [0.14, 5.809, -11.619], [4.213, 2.239, -11.487], [7.928, 1.849, -11.471], [3.868, 10.445, -11.427], [4.096, 5.634, -11.361], [7.92, 9.866, -10.893], [2.036, 1.957, -10.104], [6.188, 5.981, -10.117], [2.033, 5.932, -10.033], [6.056, 2.17, -9.879], [2.051, 10.101, -9.797], [5.761, 10.043, -9.767], [2.009, 3.944, -8.587], [2.036, 7.96, -8.571], [5.974, 7.942, -8.565], [1.994, 0.087, -8.477], [5.944, 0.097, -8.498], [6.09, 4.122, -8.476], [0.006, 8.027, -7.159], [4.013, 4.017, -7.144], [3.992, 7.967, -7.095], [7.998, 0.025, -7.103], [0.06, 4.01, -7.081], [3.965, 0.042, -7.046], [4.015, 2.046, -5.662], [4.008, 5.989, -5.669], [4.014, 10.017, -5.699], [8.024, 2.01, -5.664], [8.037, 6.04, -5.691], [8.022, 10.031, -5.712], [6.021, 10.034, -4.257], [6.021, 2.007, -4.257], [6.021, 6.021, -4.257], [2.007, 10.034, -4.257], [2.007, 2.007, -4.257], [2.007, 6.021, -4.257], [6.021, 0.0, -2.838], [6.021, 4.014, -2.838], [6.021, 8.028, -2.838], [2.007, 12.041, -2.838], [2.007, 4.014, -2.838], [2.007, 8.028, -2.838], [0.0, 8.028, -1.419], [0.0, 0.0, -1.419], [0.0, 4.014, -1.419], [4.014, 8.028, -1.419], [4.014, 0.0, -1.419], [4.014, 4.014, -1.419], [0.0, 10.034, 0.0], [0.0, 2.007, 0.0], [0.0, 6.021, 0.0], [4.014, 10.034, 0.0], [4.014, 2.007, 0.0], [4.014, 6.021, 0.0], [2.007, 6.021, 1.419], [2.007, 10.034, 1.419], [2.007, 2.007, 1.419], [6.021, 6.021, 1.419], [6.021, 10.034, 1.419], [6.021, 2.007, 1.419], [2.007, 8.028, 2.838], [2.007, 0.0, 2.838], [2.007, 4.014, 2.838], [6.021, 8.028, 2.838], [6.021, 0.0, 2.838], [6.021, 4.014, 2.838], [4.014, 4.014, 4.257], [4.014, 8.028, 4.257], [4.014, 0.0, 4.257], [8.028, 4.014, 4.257], [8.028, 8.028, 4.257], [8.028, 0.0, 4.257], [4.013, 6.015, 5.662], [4.006, 10.063, 5.674], [4.026, 1.995, 5.672], [8.03, 5.99, 5.673], [8.017, 10.046, 5.691], [8.012, 2.01, 5.691], [6.017, 5.94, 7.082], [2.012, 5.982, 7.089], [2.017, 1.975, 7.083], [2.009, 10.09, 7.108], [5.997, 10.094, 7.115], [6.005, 2.018, 7.145], [5.996, 7.999, 8.383], [2.019, 8.034, 8.427], [2.096, 3.952, 8.51], [1.946, 0.04, 8.589], [5.915, 3.99, 8.613], [6.006, 0.042, 8.626], [7.985, 8.222, 9.756], [0.036, 4.023, 9.802], [4.029, 7.779, 9.831], [3.954, 0.053, 10.027], [7.989, 0.23, 10.12], [3.914, 3.846, 10.216], [0.341, 6.159, 10.905], [4.244, 9.852, 11.002], [0.142, 10.11, 11.472], [3.853, 5.959, 11.559], [7.794, 2.395, 11.595], [3.66, 1.765, 11.786], [7.033, 5.486, 12.764], [2.991, 8.631, 12.784], [6.905, 11.743, 12.929], [1.364, 0.693, 13.062], [5.483, 3.477, 13.082], [1.579, 6.434, 13.104], [5.5, 9.598, 13.139], [4.666, 6.615, 13.992], [0.651, 9.67, 14.003], [0.586, 3.6, 14.012], [4.66, 0.65, 14.056], [7.102, 7.624, 14.079], [3.033, 10.755, 14.125], [3.076, 4.462, 14.148], [6.992, 1.681, 14.466], [2.239, 1.784, 15.157], [6.217, 4.643, 15.322], [2.242, 7.638, 15.341], [6.33, 10.65, 15.372], [0.76, 11.666, 15.641], [4.616, 2.632, 15.67], [4.659, 8.647, 15.648], [0.67, 5.576, 15.678], [7.84, 8.618, 16.551], [3.799, 5.604, 16.535], [7.873, 2.597, 16.69], [3.843, 11.622, 16.567], [6.22, 6.654, 16.925], [2.214, 3.623, 16.984], [6.193, 0.646, 16.971], [2.215, 9.665, 16.944], [1.432, 0.645, 17.935], [5.447, 9.66, 17.92], [1.43, 6.657, 17.921], [5.442, 3.645, 17.934], [7.831, 10.687, 18.254], [3.815, 7.669, 18.246], [7.806, 4.685, 18.255], [3.804, 1.644, 18.259], [7.023, 7.695, 19.213], [3.007, 4.664, 19.224], [7.008, 1.652, 19.24], [3.01, 10.718, 19.201], [1.412, 8.692, 19.559], [5.401, 5.656, 19.57], [1.394, 2.631, 19.593], [5.42, 11.662, 19.566], [0.601, 5.685, 20.517], [4.612, 2.663, 20.56], [0.607, 11.684, 20.583], [4.628, 8.712, 20.528], [6.995, 3.679, 20.832], [2.981, 0.652, 20.891], [7.003, 9.717, 20.886], [2.99, 6.705, 20.825], [2.216, 9.746, 21.841], [6.224, 6.69, 21.821], [2.228, 3.64, 21.836], [6.234, 0.672, 21.814], [0.605, 7.755, 22.191], [4.601, 4.737, 22.224], [0.533, 1.74, 22.195], [4.606, 10.781, 22.251]]}}], "notes_on_the_results": {"notes": ["in cell 1 the two interfaces together are rich in the semiconductor's anions, as the search could choose among a face's endings and add atoms; a real contact with fewer to draw on could have another barrier", "the search could add or remove atoms at the chemical potentials given, as if from a reservoir, and the interface energy includes what that gained; had the two crystals been their only source, with pure elements left over, the same cells would give 1.66 J/m², or less if those elements reacted in turn"]}, "run_times": ["structure search with the learned potential PET-MAD, 4 runs (130 to 203 atoms): 536 to 918 s each on 16 vCPUs (AMD EPYC).", "r²SCAN relaxation in our DFT code (188 atoms): 191 s on 16 vCPUs (AMD EPYC).", "r²SCAN single point in our DFT code (188 atoms): 217 s on 60 vCPUs (AMD EPYC)."]}